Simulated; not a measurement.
{"formula": "TlIn2NpCl6", "space_group": "C2/m", "property": "magnetic ordering temperature, exchange couplings and magnons", "method": {"name": "r²SCAN+U (U = 1 eV on Np) fit to collinear orders' energies, with a classical Monte Carlo", "program": "The DFT code and UppASD 6.0.2", "known_error": "Our tests had too few crystals with such spins to give its error."}, "notes": ["These values belong to the calculated collinear order, which may well not be the real one, and another order would have others.", "The couplings are from the energies of collinear orders, with the relaxed crystal held. 14 runs were made, in cells of up to 40 atoms. The k-meshes have 8 to 18 points.", "The Curie–Weiss temperature is much rougher than an ordering temperature, and can have the wrong sign where couplings compete.", "With the same couplings, quantum spins S would have mean-field and Curie–Weiss temperatures (S + 1)/S times as large as these classical ones.", "With a U the couplings and magnons may still be too strong. Classical spins order too low, which can hide that in the temperature.", "The remaining notes are on the crystal's structure and ground state.", "The ground state's moments on neptunium are the spins alone, without the orbital moments that spin–orbit coupling brings. The real moments on neptunium, and their order, may be quite different, or they may vanish.", "With spin–orbit coupling a gap in r²SCAN+U is usually too narrow, so it needn't be nearer the real one than the gap without.", "r²SCAN+U can choose the wrong magnetic order, or give one to a crystal that really has none."], "caution": "Some of these results are doubtful; see the notes after them.", "structure": {"cell": {"a": 13.271, "b": 7.485, "c": 8.301, "beta": 122.51}, "sites": [["Tl", "2a", 0, 0, 0], ["In", "4i", 0.2466, 0, 0.7012], ["Np", "2d", 0, 0.5, 0.5], ["Cl", "4i", 0.2801, 0, 0.1702], ["Cl", "8j", 0.0874, 0.2505, 0.3599]], "relaxed_in": "r²SCAN+U (U = 1 eV on Np)", "starting_structure": "a calculated one from the Alexandria database"}, "values": {"curie_temperature_K": null}, "ground_state": {"method": "r²SCAN+U", "program": "dft", "energy_above_hull_meV_per_atom": 65, "magnetic_order": "ferromagnetic", "kind_of_order_is_decided_in_this_method": false}, "notes_on_the_results": {"notes": ["The fit is too poor for any of the figures below to be given as a value. Such a misfit comes from couplings of more than two spins, from orbitals that are filled differently in different orders, or from longer couplings than could be fitted.", "They are fitted to E = −Σ J e·e over pairs of unit vectors, so a positive J favours parallel spins. There are 4 couplings, out to 8.3 Å, which take in those of longer bonds. Of the couplings, 1 is too small to tell from none, and taken as none. The fit misses the energies by 0.02 meV per spin, where those energies span 0.13 meV per spin. The spins are Np 4.0 μB, by the orders' net moments. Spin–orbit coupling is left out, and the functional describes the f moments of Np badly, so what follows may be far from the truth.", "The chief couplings in meV, each with the first atom's number of such neighbours: Np–Np +0.03 (2 at 7.48 Å), +0.02 (4 at 7.62 Å), −0.03 (2 at 8.30 Å).", "All of one atom's couplings add up to: Np +0.07 meV.", "Cooled in UppASD, the model ends in another collinear order, 0.05 meV per spin below this order. That gain is 58.9% of the cooled state's energy. In that state the Np–Np pairs at 8.30 Å that are parallel in this order have a mean cosine of −1.00.", "In a classical Monte Carlo (UppASD) the cooled state orders at 0.52 K, against 0.69 K in mean field. That state isn't the collinear order that was calculated. The Curie–Weiss temperature is +0.28 K for these classical spins.", "The remaining notes are on the crystal's structure and ground state.", "The magnetic order is undecided, since the lowest states are too close to rank with confidence. The spins lie 7.5 Å or more apart and hardly couple, so they would be paramagnetic at all but the lowest temperatures."]}, "run_times": {"this_property": ["r²SCAN+U single point, 10 runs (spin-polarised): from 14 s (20 atoms, 18 k-points) to 1.9 min (40 atoms, 9 k-points) on 16 vCPUs, summing to 9.5 min.", "r²SCAN+U single point, 4 runs (20 atoms, 15 k-points, spin-polarised): 67 s to 1.8 min each on 4 vCPUs (Intel Xeon), summing to 6.3 min.", "UppASD, classical Heisenberg Monte Carlo temperature scan with the model's ground state (1 spin and 4 couplings per cell, supercells of some thousands of spins): 38 s on 16 vCPUs (AMD EPYC).", "Together these used 3.1 vCPU-hours."]}}